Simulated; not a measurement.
{"material": "amorphous Al₃₈Y₃₂Si₃₀ oxynitride with 13% N", "nominal_atomic_percent": {"Al": 14.91, "N": 7.9, "O": 52.87, "Si": 11.77, "Y": 12.55}, "how_its_cells_were_made": "The learned potential PET-MAD-S 1.6 cooled 6 melts of about 102 atoms (starting temperature 3800 to 4300 K) at 84 to 94 K/ps, with its pressure corrected to DFT's, to 45% of their starting temperature, and then to 300 K in a few ps. VASP, in r²SCAN+rVV10 without spin, then relaxed each glass's atoms and volume at 0 K. Springs kept the hot anions from pairing. So fast a quench leaves more disorder than a real glass has, and the composition may really crystallise or unmix.", "cell": "Number 3 of 6. One cell's values scatter about the glass's.", "atoms_in_the_cell": {"Al": 15, "N": 8, "O": 54, "Si": 12, "Y": 13}, "structure": {"method": "A learned potential's quench, last relaxed in r²SCAN+rVV10 by our DFT code.", "cubic_cell_side_angstrom": 10.933, "positions_angstrom": {"Al": [[3.12, 7.66, 3.69], [4.95, 1.29, 3.39], [4.68, 5.25, 9.51], [7.7, 0.09, 7.13], [1.44, 0.33, 9.85], [2.34, 2.05, 1.71], [3.53, 4.2, 6.89], [0.4, 8.5, 9.31], [9.34, 9.08, 4.97], [9.11, 2.74, 8.6], [0.97, 9.79, 4.01], [6.24, 2.66, 6.6], [4.2, 4.0, 1.56], [7.93, 2.7, 4.11], [8.44, 7.92, 2.96]], "N": [[5.67, 5.0, 1.7], [0.78, 2.45, 2.49], [3.84, 6.61, 10.44], [2.68, 3.15, 8.26], [3.9, 2.46, 2.48], [4.35, 7.93, 2.45], [2.15, 1.83, 10.81], [1.59, 7.42, 8.18]], "O": [[4.23, 3.74, 10.49], [10.74, 0.47, 10.58], [6.19, 0.95, 6.98], [9.05, 9.6, 3.31], [9.36, 4.5, 0.47], [6.72, 1.52, 3.72], [8.37, 2.31, 10.1], [0.66, 2.53, 6.46], [2.39, 4.7, 5.68], [5.19, 10.66, 2.59], [10.86, 2.77, 8.98], [8.54, 7.53, 4.74], [10.25, 8.75, 10.83], [10.21, 9.84, 8.66], [7.31, 9.97, 8.47], [1.83, 9.54, 9.91], [1.37, 7.14, 0.82], [7.08, 5.87, 7.17], [10.62, 5.4, 5.13], [10.4, 6.76, 9.28], [6.86, 8.81, 2.41], [5.4, 9.41, 10.19], [2.7, 9.43, 4.34], [7.41, 7.75, 10.17], [1.51, 5.23, 10.1], [4.39, 5.45, 7.76], [6.42, 5.86, 4.42], [7.51, 3.38, 5.65], [6.45, 3.34, 8.19], [0.28, 0.45, 4.26], [6.51, 5.22, 9.79], [0.66, 4.9, 7.68], [4.57, 2.98, 6.21], [2.7, 4.93, 1.49], [5.61, 8.01, 8.08], [1.63, 0.55, 8.08], [0.88, 9.32, 2.36], [4.37, 1.37, 9.28], [10.02, 7.29, 2.18], [6.49, 1.63, 0.87], [1.47, 7.07, 3.45], [9.36, 1.35, 2.06], [8.89, 1.35, 7.57], [3.73, 9.81, 6.84], [8.25, 10.52, 10.86], [8.78, 4.42, 8.21], [7.81, 4.1, 3.04], [4.11, 0.61, 4.91], [3.43, 7.12, 5.32], [8.76, 10.27, 6.03], [5.31, 9.12, 4.73], [9.68, 2.47, 4.32], [0.15, 8.97, 5.37], [7.64, 6.52, 2.09]], "Si": [[1.02, 3.28, 7.87], [3.97, 9.96, 5.26], [3.32, 2.53, 9.77], [9.7, 10.18, 10.27], [6.74, 5.37, 2.92], [10.49, 1.54, 3.22], [0.66, 7.74, 2.16], [2.44, 6.01, 0.3], [6.54, 8.74, 9.2], [0.85, 6.04, 8.83], [7.21, 4.78, 8.35], [5.36, 9.11, 3.02]], "Y": [[6.52, 0.84, 9.86], [3.5, 8.5, 8.95], [7.58, 0.05, 2.05], [0.85, 3.73, 4.57], [1.31, 6.71, 5.91], [10.75, 0.34, 6.82], [5.41, 6.95, 6.16], [5.67, 7.24, 0.79], [10.55, 2.64, 0.36], [3.67, 1.13, 7.19], [7.35, 3.62, 0.66], [9.2, 6.66, 0.15], [8.51, 5.42, 5.55]]}}, "density": {"method": "The volume that VASP's r²SCAN+rVV10 gave after the learned potential's quench.", "known_error": "It was 4% from the measured density (root mean square) in 45 oxide glasses and dense films.", "g_per_cm3": 3.65}, "thermal_conductivity": {"method": "Calculated by the harmonic theory of Allen and Feldman, in r²SCAN+rVV10 without spin, by our plane-wave PAW DFT code. That relaxed the cell's atoms again at its volume, to 0.003 eV/Å, and found its force constants by perturbation theory, at 500 eV and Γ. They were interpolated to 4×4×4 wavevectors, with the long-ranged forces of the Born charges. A mode's diffusivity sums its couplings to the others by the heat flux, and we gave that sum's delta function a Gaussian's standard deviation of 1.3 meV, which is four spacings of the lower half of the modes. The modes have Bose–Einstein statistics, and the structure is frozen at every temperature. Anharmonicity, the long free paths of sound waves, any electrons' heat and a film's interfaces are left out.", "known_error": "It usually reads low, and it failed its check on films. For about 55 bulk oxide glasses at room temperature, it gave a median 0.8 of the measured value, and 0.65 to 1.1 for eight in ten. About a quarter of those were measured as diffusivities, which we multiplied by our own heat capacities. For 19 oxide and nitride films the median was 0.8 too, but that range was 0.5 to 1.6, and it predicted the changes between one laboratory's films no better than assuming none. In–Zn and In–Ga–Zn oxides read 0.45 to 0.75, and no oxide of Hf or Zr could be checked. Other temperatures are nearly unchecked, and the cold values can be much lower still, as Si₃N₄'s was at 100 K.", "at_300_k_w_per_m_k": 0.897, "along_x_y_and_z_at_300_k_w_per_m_k": [0.979, 0.955, 0.757], "by_temperature_w_per_m_k": {"100 K": 0.423, "150 K": 0.607, "200 K": 0.737, "250 K": 0.83, "300 K": 0.897, "400 K": 0.985, "500 K": 1.04, "600 K": 1.07}}, "dielectric_response": {"method": "Perturbation theory in r²SCAN+rVV10 by our DFT code, on a shifted 2×2×2 mesh, with the ions' part from the harmonic modes at Γ. One soft mode can dominate that part in a cell.", "known_error": "These weren't themselves checked against measurements. In 356 oxide cells both constants were a median 2% above those of a method in VASP, whose static constant erred by about 25% against measured oxides. That one was 1.6 to 1.8 times too high for five of nine films with much La or Zr, and only 0.4 to 0.6 of the four highest measured constants, those of Nb₂O₅, SrTa₂O₆, LaLuO₃ and a bismuth borate.", "electronic_dielectric_constant": 3.17, "static_dielectric_constant": 10.5, "mean_born_charges_e": {"Al": 2.65, "N": -2.26, "O": -1.97, "Si": 3.11, "Y": 3.66}}, "run_times": ["r²SCAN+rVV10 relaxation, perturbation theory with a field and Allen–Feldman sums in our DFT code (102 atoms): 436 s on 16 vCPUs (AMD EPYC)."]}